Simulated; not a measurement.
{"formula": "CaZnO2", "space_group": "Pna2_1", "property": "electronic permittivity and Born charges", "method": {"name": "HSE06 perturbation theory, with the ions held, on the structure from r²SCAN", "program": "dft", "known_error": "In our tests of HSE06 on 19 crystals without moments, the electronic permittivity was typically 2% from the measured one, and at worst 35% too low."}, "notes": ["The indices and the reflectance, at normal incidence, hold well below the gap and above the vibrations, and the polarisability is by Clausius and Mossotti's relation. A single permittivity is a mean over directions, and the single index and the reflectance follow from the mean electronic permittivity. The principal indices are listed lowest first, and the birefringence is their spread.", "Tensors have x along a and y in the plane of a and b, and a Born tensor is that of the atom at its site's listed position, with a row for each direction of the field. An element's sites are numbered in the structure's order.", "The structure's stability wasn't tested in HSE06.", "The remaining notes are on the crystal's structure and ground state.", "The gap in r²SCAN is typically 20 to 30% too narrow, by our tests."], "caution": "The crystal's structure or ground state is in some doubt; see the notes after the results.", "values": {"electronic_permittivity": 3.28, "refractive_index": 1.81, "principal_refractive_indices": [1.802, 1.803, 1.827], "birefringence": 0.025, "reflectance_below_the_gap": 0.083, "electronic_polarisability_Å3_per_formula_unit": 5.83, "electronic_permittivity_tensor": [[3.34, 0, 0], [0, 3.25, 0], [0, 0, 3.25]], "born_charges_e": [{"site": "Ca", "mean": 2.24, "tensor": [[2.22, 0.02, -0.03], [-0.07, 2.22, -0.05], [-0.05, -0.07, 2.28]]}, {"site": "Zn", "mean": 1.97, "tensor": [[2.04, -0.14, -0.02], [0.04, 1.96, -0.03], [0.01, 0.08, 1.91]]}, {"site": "O1", "mean": -2.1, "tensor": [[-1.97, -0.02, 0.03], [-0.09, -2.14, 0.08], [0.06, 0.13, -2.19]]}, {"site": "O2", "mean": -2.11, "tensor": [[-2.29, 0.04, -0.01], [0.14, -2.04, -0.05], [-0.02, -0.11, -2.01]]}]}, "structure": {"cell": {"a": 6.136, "b": 7.158, "c": 5.151}, "sites": [["Ca", "4a", 0.1047, 0.1218, 0], ["Zn", "4a", 0.0729, 0.6293, 0.019], ["O", "4a", 0.047, 0.6073, 0.4016], ["O", "4a", 0.1031, 0.1405, 0.4508]], "relaxed_in": "r²SCAN", "starting_structure": "a calculated one from the Alexandria database"}, "ground_state": {"method": "r²SCAN", "program": "dft", "energy_above_hull_meV_per_atom": 91, "magnetic_order": "none"}, "notes_on_the_results": {"notes": ["The remaining notes are on the crystal's structure and ground state.", "Another structure of this formula, one built by analogy with a form of SrZnO₂, in space group Pnma, lies 57 meV per atom below the crystal."]}, "run_times": {"this_property": ["HSE06 single point (16 atoms, 24 k-points): 17 s on 16 vCPUs (AMD EPYC).", "HSE06 DFPT permittivity and Born charges with their ground state (16 atoms, 24 k-points, further k-points of its own for the field's response): 77 s on 16 vCPUs (AMD EPYC).", "Together these used 25 vCPU-minutes."]}}